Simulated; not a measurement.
{"material": "monolayer BiOCl on Ga(010)", "family": "contacts to monolayer semiconductors", "design": {"channel": "BiOCl", "contact": "Ga", "face": null}, "system": "monolayer BiOCl on Ga(010)", "channel": "BiOCl", "contact": "Ga", "contact_structure": "α-gallium", "contact_face": "(010)", "method": "One unstrained sheet on a slab of the contact, relaxed in r²SCAN+rVV10 by our DFT code, with 0.1 eV of Gaussian smearing, from a structure that the learned potential PET-MAD had chosen and relaxed. The Fermi level and the electrostatic potential are from r²SCAN+rVV10 single points in our DFT code. The work of separation is from r²SCAN+rVV10 single points on the whole and its two parts, in our DFT code. The free sheet's HSE06 band edges, from our DFT code, with spin–orbit shifts from HSE06 runs with and without the coupling in our DFT code, are placed by the electrostatic potential at the sheet's innermost atoms. The values are the cells' weighted mean. The contact's top face has distorted and its underside hasn't, so the change in the vacuum level is counted from that top face, with the sheet removed and the contact's atoms left in place. That face's work function is from a single point on each bare slab, in r²SCAN+rVV10 in our DFT code, and wasn't checked against experiment. The check against measurements used spin–orbit shifts from r²SCAN+rVV10 in VASP, and wasn't repeated with the shifts that are used here.", "check_against_measurements": {"summary": "Against published spectra of 18 monolayers on clean conductors (such as those of Bruix et al.), hole barriers were 0.20 eV off (root mean square, and 0.64 at worst), and the change from one channel to another 0.13 eV off, while three monolayer transistors' electron barriers (Xing et al. and Liu et al.) were 0.16 to 0.63 eV under the calculated ones. The change from one contact to another is much less sure: in those spectra it was 0.23 eV off, no better than predicting no change (0.20), and in devices, mostly of thicker flakes that were calculated as one sheet, it was 0.34 eV off against 0.42, a gain that rests on one laboratory's series, with only 5 of 14 large calculated changes measured at half their size or more. One more measured contact gave no result, as its relaxation didn't settle. A later comparison, with one spectrum each of MoSSe, WSSe, PtTe₂, phosphorene, arsenene and PbI₂ (such as that of Sakano et al.), was worse: their hole barriers were 0.38 eV off (0.73 for phosphorene), and a change of channel 0.41 eV, against 0.73 for predicting none. Beyond those, only the dichalcogenides of Mo and W, PtSe₂, InSe and GaSe were compared. The other properties, the metallic compounds and most of the other contacts weren't.", "properties": {"electron barrier": {"bar": "missed, with an error of 0.23 eV in a change of contact in spectra, against 0.20 for predicting no change, though it met the bar in devices and, over all the spectra, for a change of channel", "least_change_taken_as_resolved": "0.45 eV"}, "hole barrier": {"bar": "missed, with an error of 0.23 eV in a change of contact in spectra, against 0.20 for predicting no change, though it met the bar in devices and, over all the spectra, for a change of channel", "least_change_taken_as_resolved": "0.45 eV"}}, "failed": {"a barrier's change between two contacts, against spectra": "an error in a change of 0.23 eV, against a bar of 0.40 and 0.20 for predicting no change, though it beat that against devices"}}, "limits": "This is an ideal, clean and static contact to an undoped sheet, unlike a metal that is evaporated straight onto one. The free sheet's edges are moved rigidly, which leaves out the contact's screening of the gap and the mixing of their states. Barriers read from transistors can be far lower. Only pure Fe, Co and Ni have spin, and no charge density wave is looked for, though a contact's free top layer can relax into one. The sheet can shift one thin slab's work function by up to about 0.3 eV.", "caution": "Some of these results are doubtful; see the notes after them.", "definitions": "The electron barrier is the sheet's conduction edge less the Fermi level, and the hole barrier the Fermi level less its valence edge. The spacing is between the two facing planes of atoms. The work of separation parts the two without letting either relax.", "free_sheet": {"structure": "matlockite type", "lattice_A": [3.851, 3.851], "ionisation_energy_eV": 8.152, "electron_affinity_eV": 4.731}, "values": {"electron_barrier_eV": -0.34, "hole_barrier_eV": 3.761, "work_function_of_slab_underside_eV": 4.865, "work_function_of_bare_top_face_eV": 4.321, "vacuum_level_change_on_adding_sheet_eV": 0.095, "rigid_work_of_separation_J_per_m2": 0.245, "spacing_between_outer_planes_A": 3.235}, "cells": [{"contact_thickness": "6 planes", "contact_strains": [-0.0312, -0.0439], "area_A2": 74.17, "weight": 0.5, "values": {"electron_barrier_eV": -0.339, "hole_barrier_eV": 3.761, "work_function_of_slab_underside_eV": 4.843, "work_function_of_bare_top_face_eV": 4.335, "vacuum_level_change_on_adding_sheet_eV": 0.079, "rigid_work_of_separation_J_per_m2": 0.246, "spacing_between_outer_planes_A": 3.238}, "largest_force_eV_per_A": 0.032, "structure_from_learned_potential": {"cell_A": [[3.851, 7.703, 0.0], [-7.703, 3.851, 0.0], [0.0, 0.0, 32.571]], "symbols": ["Bi", "Cl", "Bi", "O", "O", "Cl", "Bi", "Cl", "Bi", "O", "O", "Cl", "Bi", "Cl", "Bi", "O", "O", "Cl", "Bi", "Cl", "Bi", "O", "O", "Cl", "Bi", "Cl", "Bi", "O", "O", "Cl", "Ga", "Ga", "Ga", "Ga", "Ga", "Ga", "Ga", "Ga", "Ga", "Ga", "Ga", "Ga", "Ga", "Ga", "Ga", "Ga", "Ga", "Ga", "Ga", "Ga", "Ga", "Ga", "Ga", "Ga", "Ga", "Ga", "Ga", "Ga", "Ga", "Ga", "Ga", "Ga", "Ga", "Ga", "Ga", "Ga", "Ga", "Ga", "Ga", "Ga", "Ga", "Ga", "Ga", "Ga", "Ga", "Ga", "Ga", "Ga"], "positions_A": [[-7.217, 11.516, 24.198], [-5.287, 13.451, 25.566], [-5.28, 13.444, 21.668], [-7.213, 13.449, 22.921], [-5.292, 11.525, 22.922], [-7.192, 11.522, 20.151], [-7.207, 15.38, 24.189], [-5.283, 17.299, 25.563], [-5.282, 17.288, 21.651], [-7.208, 17.304, 22.907], [-5.267, 15.377, 22.901], [-7.19, 15.417, 20.272], [-3.351, 7.665, 24.185], [-1.431, 9.603, 25.563], [-1.428, 9.605, 21.689], [-3.355, 9.598, 22.918], [-1.434, 7.669, 22.91], [-3.357, 7.655, 20.242], [-3.37, 11.524, 24.202], [-1.424, 13.445, 25.565], [-1.441, 13.436, 21.664], [-3.357, 13.44, 22.915], [-1.433, 11.53, 22.93], [-3.373, 11.511, 20.19], [-3.347, 15.369, 24.188], [-1.434, 17.296, 25.571], [-1.448, 17.306, 21.67], [-3.359, 17.302, 22.917], [-1.438, 15.363, 22.907], [-3.349, 15.363, 20.148], [-1.624, 5.387, 16.835], [2.288, 1.529, 17.167], [-3.009, 1.778, 17.364], [0.5, -2.256, 16.774], [0.288, 7.131, 16.081], [-3.466, 6.951, 17.526], [-0.676, 2.917, 17.23], [-5.2, 2.961, 17.558], [-4.036, 5.988, 14.932], [0.325, 4.583, 15.043], [-5.663, 2.756, 14.998], [-1.68, 1.038, 15.076], [-2.04, 7.74, 15.065], [2.519, 6.038, 15.234], [-3.157, 3.54, 15.306], [0.692, 2.065, 15.23], [-0.963, 7.703, 12.749], [2.889, 5.777, 12.749], [-2.889, 3.852, 12.749], [0.963, 1.926, 12.749], [-2.581, 1.291, 12.749], [-6.433, 3.216, 12.749], [-0.655, 5.142, 12.749], [-4.507, 7.068, 12.749], [-2.889, 8.666, 11.153], [0.963, 6.74, 11.153], [-4.814, 4.814, 11.153], [-0.963, 2.889, 11.153], [-4.507, 2.254, 11.153], [-0.655, 0.328, 11.153], [-2.581, 6.105, 11.153], [1.27, 4.179, 11.153], [-3.852, 1.926, 8.723], [0.0, 0.0, 8.723], [-1.926, 5.777, 8.723], [1.926, 3.852, 8.723], [-1.618, 3.216, 8.723], [-5.47, 5.142, 8.723], [0.307, 7.068, 8.723], [-3.544, 8.994, 8.723], [-5.777, 2.889, 7.0], [-1.926, 0.963, 7.0], [-3.852, 6.74, 7.0], [0.0, 4.814, 7.0], [-3.544, 4.179, 7.0], [0.307, 2.254, 7.0], [-1.618, 8.031, 7.0], [2.233, 6.105, 7.0]]}, "structure_after_dft": {"cell_A": [[3.851, 7.703, 0.0], [-7.703, 3.851, 0.0], [0.0, 0.0, 32.571]], "symbols": ["Bi", "Cl", "Bi", "O", "O", "Cl", "Bi", "Cl", "Bi", "O", "O", "Cl", "Bi", "Cl", "Bi", "O", "O", "Cl", "Bi", "Cl", "Bi", "O", "O", "Cl", "Bi", "Cl", "Bi", "O", "O", "Cl", "Ga", "Ga", "Ga", "Ga", "Ga", "Ga", "Ga", "Ga", "Ga", "Ga", "Ga", "Ga", "Ga", "Ga", "Ga", "Ga", "Ga", "Ga", "Ga", "Ga", "Ga", "Ga", "Ga", "Ga", "Ga", "Ga", "Ga", "Ga", "Ga", "Ga", "Ga", "Ga", "Ga", "Ga", "Ga", "Ga", "Ga", "Ga", "Ga", "Ga", "Ga", "Ga", "Ga", "Ga", "Ga", "Ga", "Ga", "Ga"], "positions_A": [[-7.164, 11.518, 24.175], [-5.236, 13.438, 25.559], [-5.228, 13.439, 21.636], [-7.159, 13.44, 22.902], [-5.24, 11.515, 22.903], [-7.15, 11.492, 20.237], [-7.157, 15.368, 24.174], [-5.234, 17.288, 25.558], [-5.227, 17.274, 21.647], [-7.158, 17.287, 22.907], [-5.226, 15.361, 22.907], [-7.153, 15.382, 20.277], [-3.308, 7.659, 24.167], [-1.383, 9.59, 25.558], [-1.373, 9.595, 21.652], [-3.308, 9.587, 22.902], [-1.379, 7.663, 22.901], [-3.302, 7.637, 20.288], [-3.313, 11.507, 24.174], [-1.383, 13.432, 25.558], [-1.391, 13.433, 21.644], [-3.312, 13.436, 22.904], [-1.386, 11.51, 22.906], [-3.331, 11.517, 20.242], [-3.303, 15.359, 24.179], [-1.382, 17.29, 25.558], [-1.397, 17.298, 21.65], [-3.305, 17.288, 22.912], [-1.384, 15.36, 22.906], [-3.289, 15.37, 20.23], [-1.701, 5.293, 16.87], [2.372, 1.422, 17.119], [-3.28, 1.51, 17.311], [0.448, -2.396, 16.76], [0.294, 7.02, 16.061], [-3.518, 6.864, 17.556], [-1.099, 2.835, 17.026], [-5.376, 2.882, 17.433], [-4.039, 5.76, 14.859], [0.288, 4.559, 15.077], [-5.544, 2.184, 14.836], [-1.535, 0.87, 15.032], [-2.104, 7.409, 15.134], [2.492, 5.974, 15.266], [-3.299, 3.374, 15.353], [0.751, 2.055, 15.321], [-0.963, 7.703, 12.785], [2.889, 5.777, 12.785], [-2.889, 3.852, 12.785], [0.963, 1.926, 12.785], [-2.581, 1.291, 12.785], [-6.433, 3.216, 12.785], [-0.655, 5.142, 12.785], [-4.507, 7.068, 12.785], [-2.889, 8.666, 11.15], [0.963, 6.74, 11.15], [-4.814, 4.814, 11.15], [-0.963, 2.889, 11.15], [-4.507, 2.254, 11.15], [-0.655, 0.328, 11.15], [-2.581, 6.105, 11.15], [1.27, 4.179, 11.15], [-3.852, 1.926, 8.729], [0.0, 0.0, 8.729], [-1.926, 5.777, 8.729], [1.926, 3.852, 8.729], [-1.618, 3.216, 8.729], [-5.47, 5.142, 8.729], [0.307, 7.068, 8.729], [-3.544, 8.994, 8.729], [-5.777, 2.889, 7.004], [-1.926, 0.963, 7.004], [-3.852, 6.74, 7.004], [0.0, 4.814, 7.004], [-3.544, 4.179, 7.004], [0.307, 2.254, 7.004], [-1.618, 8.031, 7.004], [2.233, 6.105, 7.004]]}}, {"contact_thickness": "8 planes", "contact_strains": [-0.0312, -0.0439], "area_A2": 74.17, "weight": 0.5, "values": {"electron_barrier_eV": -0.34, "hole_barrier_eV": 3.762, "work_function_of_slab_underside_eV": 4.887, "work_function_of_bare_top_face_eV": 4.306, "vacuum_level_change_on_adding_sheet_eV": 0.11, "rigid_work_of_separation_J_per_m2": 0.245, "spacing_between_outer_planes_A": 3.233}, "largest_force_eV_per_A": 0.027, "structure_from_learned_potential": {"cell_A": [[3.851, 7.703, 0.0], [-7.703, 3.851, 0.0], [0.0, 0.0, 36.489]], "symbols": ["Bi", "Cl", "Bi", "O", "O", "Cl", "Bi", "Cl", "Bi", "O", "O", "Cl", "Bi", "Cl", "Bi", "O", "O", "Cl", "Bi", "Cl", "Bi", "O", "O", "Cl", "Bi", "Cl", "Bi", "O", "O", "Cl", "Ga", "Ga", "Ga", "Ga", "Ga", "Ga", "Ga", "Ga", "Ga", "Ga", "Ga", "Ga", "Ga", "Ga", "Ga", "Ga", "Ga", "Ga", "Ga", "Ga", "Ga", "Ga", "Ga", "Ga", "Ga", "Ga", "Ga", "Ga", "Ga", "Ga", "Ga", "Ga", "Ga", "Ga", "Ga", "Ga", "Ga", "Ga", "Ga", "Ga", "Ga", "Ga", "Ga", "Ga", "Ga", "Ga", "Ga", "Ga", "Ga", "Ga", "Ga", "Ga", "Ga", "Ga", "Ga", "Ga", "Ga", "Ga", "Ga", "Ga", "Ga", "Ga", "Ga", "Ga"], "positions_A": [[-7.273, 11.594, 28.097], [-5.338, 13.514, 29.489], [-5.337, 13.506, 25.555], [-7.263, 13.515, 26.815], [-5.348, 11.588, 26.812], [-7.248, 11.599, 24.056], [-7.256, 15.446, 28.092], [-5.342, 17.37, 29.478], [-5.328, 17.349, 25.564], [-7.26, 17.364, 26.809], [-5.326, 15.438, 26.814], [-7.242, 15.462, 24.143], [-3.419, 7.734, 28.081], [-1.492, 9.671, 29.478], [-1.479, 9.673, 25.581], [-3.419, 9.661, 26.81], [-1.486, 7.742, 26.81], [-3.408, 7.712, 24.132], [-3.424, 11.581, 28.099], [-1.483, 13.504, 29.478], [-1.505, 13.497, 25.57], [-3.419, 13.506, 26.815], [-1.492, 11.586, 26.823], [-3.435, 11.588, 24.102], [-3.407, 15.432, 28.093], [-1.49, 17.362, 29.48], [-1.505, 17.382, 25.563], [-3.41, 17.367, 26.818], [-1.494, 15.431, 26.804], [-3.419, 15.428, 24.063], [-1.735, 5.408, 20.667], [2.212, 1.681, 21.111], [-3.031, 1.737, 21.217], [0.519, -2.206, 20.661], [0.27, 7.17, 19.983], [-3.459, 7.039, 21.513], [-0.714, 2.947, 21.101], [-5.154, 3.076, 21.375], [-4.097, 6.121, 18.88], [0.287, 4.722, 18.962], [-5.623, 2.653, 18.84], [-1.656, 1.089, 18.958], [-2.043, 7.729, 18.932], [2.53, 6.119, 19.108], [-3.203, 3.615, 19.178], [0.737, 2.173, 19.073], [-0.963, 7.703, 16.623], [2.889, 5.777, 16.623], [-2.889, 3.852, 16.623], [0.963, 1.926, 16.623], [-2.581, 1.291, 16.623], [-6.433, 3.216, 16.623], [-0.655, 5.142, 16.623], [-4.507, 7.068, 16.623], [-2.889, 8.666, 15.068], [0.963, 6.74, 15.068], [-4.814, 4.814, 15.068], [-0.963, 2.889, 15.068], [-4.507, 2.254, 15.068], [-0.655, 0.328, 15.068], [-2.581, 6.105, 15.068], [1.27, 4.179, 15.068], [-3.852, 1.926, 12.69], [0.0, 0.0, 12.69], [-1.926, 5.777, 12.69], [1.926, 3.852, 12.69], [-1.618, 3.216, 12.69], [-5.47, 5.142, 12.69], [0.307, 7.068, 12.69], [-3.544, 8.994, 12.69], [-5.777, 2.889, 11.135], [-1.926, 0.963, 11.135], [-3.852, 6.74, 11.135], [0.0, 4.814, 11.135], [-3.544, 4.179, 11.135], [0.307, 2.254, 11.135], [-1.618, 8.031, 11.135], [2.233, 6.105, 11.135], [-2.889, 3.852, 8.718], [0.963, 1.926, 8.718], [-0.963, 7.703, 8.718], [2.889, 5.777, 8.718], [-0.655, 5.142, 8.718], [-4.507, 7.068, 8.718], [-2.581, 1.291, 8.718], [-6.433, 3.216, 8.718], [-4.814, 4.814, 7.0], [-0.963, 2.889, 7.0], [-2.889, 8.666, 7.0], [0.963, 6.74, 7.0], [-2.581, 6.105, 7.0], [1.27, 4.179, 7.0], [-4.507, 2.254, 7.0], [-0.655, 0.328, 7.0]]}, "structure_after_dft": {"cell_A": [[3.851, 7.703, 0.0], [-7.703, 3.851, 0.0], [0.0, 0.0, 36.489]], "symbols": ["Bi", "Cl", "Bi", "O", "O", "Cl", "Bi", "Cl", "Bi", "O", "O", "Cl", "Bi", "Cl", "Bi", "O", "O", "Cl", "Bi", "Cl", "Bi", "O", "O", "Cl", "Bi", "Cl", "Bi", "O", "O", "Cl", "Ga", "Ga", "Ga", "Ga", "Ga", "Ga", "Ga", "Ga", "Ga", "Ga", "Ga", "Ga", "Ga", "Ga", "Ga", "Ga", "Ga", "Ga", "Ga", "Ga", "Ga", "Ga", "Ga", "Ga", "Ga", "Ga", "Ga", "Ga", "Ga", "Ga", "Ga", "Ga", "Ga", "Ga", "Ga", "Ga", "Ga", "Ga", "Ga", "Ga", "Ga", "Ga", "Ga", "Ga", "Ga", "Ga", "Ga", "Ga", "Ga", "Ga", "Ga", "Ga", "Ga", "Ga", "Ga", "Ga", "Ga", "Ga", "Ga", "Ga", "Ga", "Ga", "Ga", "Ga"], "positions_A": [[-7.198, 11.566, 28.037], [-5.271, 13.487, 29.42], [-5.263, 13.488, 25.496], [-7.194, 13.488, 26.762], [-5.274, 11.564, 26.764], [-7.182, 11.542, 24.094], [-7.192, 15.417, 28.036], [-5.269, 17.337, 29.419], [-5.262, 17.323, 25.509], [-7.193, 17.335, 26.77], [-5.261, 15.41, 26.768], [-7.184, 15.431, 24.138], [-3.343, 7.708, 28.029], [-1.418, 9.638, 29.419], [-1.409, 9.643, 25.514], [-3.342, 9.636, 26.764], [-1.413, 7.712, 26.763], [-3.34, 7.682, 24.155], [-3.348, 11.556, 28.036], [-1.418, 13.481, 29.42], [-1.426, 13.483, 25.506], [-3.347, 13.485, 26.766], [-1.421, 11.558, 26.768], [-3.366, 11.567, 24.102], [-3.339, 15.407, 28.04], [-1.416, 17.34, 29.42], [-1.432, 17.346, 25.511], [-3.34, 17.337, 26.773], [-1.419, 15.408, 26.768], [-3.321, 15.422, 24.094], [-1.71, 5.304, 20.702], [2.352, 1.44, 20.983], [-3.29, 1.522, 21.129], [0.434, -2.361, 20.676], [0.266, 7.015, 19.928], [-3.517, 6.874, 21.411], [-1.103, 2.835, 20.898], [-5.366, 2.903, 21.344], [-4.047, 5.79, 18.754], [0.331, 4.556, 18.953], [-5.595, 2.262, 18.761], [-1.528, 0.854, 18.925], [-2.132, 7.477, 19.008], [2.497, 5.983, 19.141], [-3.304, 3.418, 19.242], [0.733, 2.06, 19.186], [-0.963, 7.703, 16.683], [2.889, 5.777, 16.683], [-2.889, 3.852, 16.683], [0.963, 1.926, 16.683], [-2.581, 1.291, 16.683], [-6.433, 3.216, 16.683], [-0.655, 5.142, 16.683], [-4.507, 7.068, 16.683], [-2.889, 8.666, 15.117], [0.963, 6.74, 15.117], [-4.814, 4.814, 15.117], [-0.963, 2.889, 15.117], [-4.507, 2.254, 15.117], [-0.655, 0.328, 15.117], [-2.581, 6.105, 15.117], [1.27, 4.179, 15.117], [-3.852, 1.926, 12.737], [0.0, 0.0, 12.737], [-1.926, 5.777, 12.737], [1.926, 3.852, 12.737], [-1.618, 3.216, 12.737], [-5.47, 5.142, 12.737], [0.307, 7.068, 12.737], [-3.544, 8.994, 12.737], [-5.777, 2.889, 11.156], [-1.926, 0.963, 11.156], [-3.852, 6.74, 11.156], [0.0, 4.814, 11.156], [-3.544, 4.179, 11.156], [0.307, 2.254, 11.156], [-1.618, 8.031, 11.156], [2.233, 6.105, 11.156], [-2.889, 3.852, 8.744], [0.963, 1.926, 8.744], [-0.963, 7.703, 8.744], [2.889, 5.777, 8.744], [-0.655, 5.142, 8.744], [-4.507, 7.068, 8.744], [-2.581, 1.291, 8.744], [-6.433, 3.216, 8.744], [-4.814, 4.814, 7.014], [-0.963, 2.889, 7.014], [-2.889, 8.666, 7.014], [0.963, 6.74, 7.014], [-2.581, 6.105, 7.014], [1.27, 4.179, 7.014], [-4.507, 2.254, 7.014], [-0.655, 0.328, 7.014]]}}], "notes_on_the_results": {"notes": ["in the first cell, the contact's top atoms have rearranged, by up to 1.51 Å over the learned potential's relaxation and DFT's, while the slab's underside was held flat, so the barriers include any change that this makes in the contact", "in the first cell, the learned potential slid the contact's top layer out of its crystal's stacking, and DFT left it 1.3 Å out without trying the crystal's own, so the barriers include any change that this makes in the contact", "in the second cell, the contact's top atoms have rearranged, by up to 1.51 Å over the learned potential's relaxation and DFT's, while the slab's underside was held flat, so the barriers include any change that this makes in the contact", "in the second cell, the learned potential slid the contact's top layer out of its crystal's stacking, and DFT left it 1.3 Å out without trying the crystal's own, so the barriers include any change that this makes in the contact", "in the slab's own method the sheet's conduction edge lies at −0.13 eV from the Fermi level, so with 0.1 eV of smearing electrons enter that band and hold the Fermi level there; the electron barrier uses HSE06's edge with its spin–orbit shift, which lies at −0.21 eV from that one", "a negative electron barrier means that there is none, and its size is overstated, by up to 0.21 eV, since in the slab's own method, which has no spin–orbit coupling, that band begins to fill so much later"]}, "run_times": ["starting structure from the learned potential PET-MAD, 2 runs (78 to 94 atoms): 67 to 89 s each on 16 vCPUs (Intel Xeon).", "r²SCAN+rVV10 relaxation in our DFT code, 2 runs (78 to 94 atoms): 1,078 to 1,136 s each on 16 vCPUs (AMD EPYC, Intel Xeon).", "r²SCAN+rVV10 single point in our DFT code, 2 runs (78 to 94 atoms): 125 to 366 s each on 60 vCPUs (AMD EPYC, Intel Xeon).", "r²SCAN+rVV10 single points on the whole and its two parts in our DFT code, 2 runs (78 to 94 atoms): 255 to 542 s each on 16 vCPUs (AMD EPYC, Intel Xeon).", "single point in r²SCAN+rVV10, in our DFT code, 2 runs (48 to 64 atoms): 107 to 256 s each on 16 vCPUs (Intel Xeon).", "HSE06 run on the free sheet of BiOCl for its spin–orbit shifts, without the coupling, started from r²SCAN, in our DFT code (6 atoms): 737 s on 16 vCPUs (Intel Xeon).", "HSE06 run on the free sheet of BiOCl for its spin–orbit shifts, with the coupling, started from r²SCAN, in our DFT code (6 atoms): 1,462 s on 16 vCPUs (Intel Xeon)."]}